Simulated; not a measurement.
{"film": "amorphous InGaZnO₄ of low density (5.24 g/cm³)", "defect": "an oxygen vacancy", "method": "Plane-wave PAW DFT in VASP 6.6.1, with the potentials In_d, Ga_d_GW, Zn, O and H, at 450 eV, in a periodic amorphous cell of about 72 metal atoms, made self-consistent at the one k-point (¼, ¼, ¼). Each run begins with a rough one in PBEsol, which in a charged cell gives a BRMIX warning, as it starts from neutral atoms. Every run is a single point at a structure that r²SCAN relaxed in our DFT code, in a cell that a learned potential had quenched. A defect's structure is a minimum from a search about one site. It needn't be the lowest there, nor its charge the stable one. The cell has one defect for about 100 O, and a uniform background cancels any charge. Its O are matched to the perfect film's by the least movement, which also names any vacant site, and a distance from the defect is from the nearest of that site and its H. r²SCAN and LAK are meta-GGAs, and HSE06 is a screened hybrid. A shift is a core electron's binding energy, as XPS sees it, less its element's mean in the perfect cell. An initial-state shift has no hole, and is that of the depth of r²SCAN's 1s level, for the metals too. A shift with the hole comes from the cost in total energy of taking an electron from one atom's O 1s, In 3d, Ga 2p or Zn 2p shell and out of the cell, while the valence electrons relax, without spin, and the atoms and the other core electrons are held. That cost less the 1s level's depth is set against its mean over eight O, or two atoms of that metal, drawn at random from the perfect cell, and the difference is added to the initial-state shift. A defect's cell is aligned with the perfect one on the levels of the half of the atoms that lie furthest from the defect. The atoms described are any hydroxyl's O, the nearest metal to any H on metal and, where electrons are trapped, the nearby metal or pair of metals whose spheres gain most s electrons in r²SCAN. Beside an H, those must also match the metals that hold the electrons in our DFT code. If that leaves no O or no metal, the most changed one is added, which is that within 4 Å whose 1s level the defect moves most, up or down. In, Ga and Zn count as bonded to O within 2.65, 2.35 and 2.5 Å, and to H within 2.45, 2.2 and 2.25, and H to O within 1.3.", "film's_making": "The film is modelled by 8 cubic, periodic and stoichiometric cells of 168 atoms, with no surface and no hydrogen of their own. A learned potential cooled each from a melt, at 10 K/ps from 1,900 to 700 K, in a swollen box that it then released, which left it less dense, with wider voids. r²SCAN relaxed the cells to zero pressure, though a cube keeps a shear stress of about 1 GPa, and aged them: it put a vacancy (neutral, and +2) or a proton at each O, or a hydride beside each metal atom, relaxed, undid that and relaxed again, and kept any form that was over 0.04 eV lower with no O–O or metal–metal bond. A wider search can still find lower ones. A sputtered or ALD film isn't made so, and its structure may differ.", "known_errors": "An initial-state shift can have the wrong sign beside a defect: in our first 450 or so defects, r²SCAN's hole added 0.4 to 1.0 eV at a hydroxyl, and took 0.3 to 1.0 eV from a metal with trapped electrons, 0.2 ± 0.1 from a hydride's metal and 0.1 ± 0.2 from an O beside a vacancy. Beside a charged defect that was alone, with no free carriers, the shifts would be roughly 0.2 eV higher for each positive charge and lower for each negative one, which can be 100% of them, and that isn't added. The few drawn atoms leave the zero of the shifts with a hole unsure by about 0.04 eV, or 8% of a shift of 0.5 eV. In five defects' cells, a cutoff of 600 eV or four k-points moved r²SCAN's shifts by at most 0.01 eV, or 2% of their mean size. Between gases, such shifts were within about 5% of those of PySCF with all electrons, though each metal had only two or three gases. No larger cell was tried, and no second code has repeated a film.", "lab_check": "Against hydroxyls' measured O 1s shifts in eight crystalline hydroxides and oxyhydroxides, r²SCAN's were 14% (0.16 eV) off on average, mostly too small, which passes our bar of 25%. LAK's and HSE06's were 12% off. In amorphous InGaZnO₄, ZnGa₂O₄ and ZnAl₂O₄, seven separations of O 1s from a metal's line, less the same in that metal's own oxide, were 92% (0.23 eV) off in r²SCAN, which misses that bar, though the sources themselves scatter by 0.1 to 0.3 eV. The shifts of metal–metal bonds in GaSe and InSe had the right sign and were 33% too small, but are too few for a test. No shift at a vacancy or a hydride was checked.", "series": "XPS shifts: oxygen vacancies in amorphous InGaZnO₄ of low density (5.24 g/cm³)", "cell": {"name": "cell 2, site 101", "atoms_with_no_defect": "In24 Ga24 Zn24 O96", "side_Å": 13.11, "film's_density_g/cm³": 5.24}, "charge": "0", "metals_about_the_vacant_site_in_the_perfect_film": "InGa2Zn", "atoms_within_4_Å_of_the_defect_or_described_below,_by_their_numbers_in_this_cell,_xyz_in_Å": "the vacant site: 0.00 0.00 0.00; Zn 56: -0.25 -1.41 -0.86; Ga 25: -1.07 -0.33 1.46; Ga 32: -0.66 1.08 -1.37; O 133: 0.65 0.32 1.88; In 13: 2.01 1.23 0.69; O 113: 1.12 -2.49 -0.05; O 96: -1.42 -2.14 1.11; O 90: -2.67 0.45 0.84; O 109: -1.70 2.47 -0.57; O 89: 1.00 2.94 0.27; O 157: 0.67 2.00 -2.43; O 120: -2.19 0.69 -2.48; O 100: -1.37 -2.39 -2.11; O 163: 3.26 0.94 -0.92; O 159: -1.49 -0.07 3.27; Zn 62: 2.31 0.90 -2.73; Zn 51: -0.20 1.37 3.47; In 6: 0.15 -3.52 1.58; O 102: -1.15 2.81 2.58", "atoms": [{"line": "O 1s of atom 133", "is": "the most changed O within 4 Å", "neighbours_(and_how_many_O_each_metal_has)": "Ga at 1.89 Å (4 O), In at 2.03 Å (4 O), Zn at 2.09 Å (4 O)", "from_the_defect_Å": 2.01, "in_the_perfect_film": "Ga at 1.96 Å (5 O), Zn at 2.00 Å (4 O), In at 2.03 Å (5 O)", "moved_from_there_Å": 1.1, "initial-state_shift_in_r²SCAN_eV": -0.05, "of_which_the_change_from_the_perfect_film_eV": 0.76, "shift_with_the_hole_eV": {"r²SCAN": -0.3, "LAK": -0.32, "HSE06": -0.32}}, {"line": "Ga 2p of atom 32", "is": "a metal with a share of the trapped electrons", "neighbours": "O at 1.91, 1.93 and 1.94 Å; nearest metal Zn at 2.57 Å", "from_the_defect_Å": 1.86, "in_the_perfect_film": "O at 1.86, 1.91, 1.91, 1.92 and 2.25 Å; nearest metal In at 3.08 Å", "moved_from_there_Å": 0.48, "s_electrons_gained_in_r²SCAN": 0.12, "initial-state_shift_in_r²SCAN_eV": 0.14, "of_which_the_change_from_the_perfect_film_eV": 0.23, "shift_with_the_hole_eV": {"r²SCAN": -0.4, "LAK": -0.42, "HSE06": -0.42}}, {"line": "Zn 2p of atom 56", "is": "a metal with a share of the trapped electrons", "neighbours": "O at 1.92, 1.95 and 2.41 Å; nearest metal Ga at 2.57 Å", "from_the_defect_Å": 1.67, "in_the_perfect_film": "O at 1.88, 1.90, 2.04 and 2.21 Å; nearest metal Ga at 2.72 Å", "moved_from_there_Å": 0.47, "s_electrons_gained_in_r²SCAN": 0.06, "initial-state_shift_in_r²SCAN_eV": 0.77, "of_which_the_change_from_the_perfect_film_eV": 0.5, "shift_with_the_hole_eV": {"r²SCAN": 0.09, "LAK": 0.03, "HSE06": 0.05}}], "other_atoms_within_4_Å": {"columns": "the atom (and its neighbours), its distance from the defect in Å, its initial-state shift in r²SCAN, and the change in that from the perfect film, in eV", "rows": ["Ga 25 (4 O) 1.84 0.11 0.01", "In 13 (4 O, was 5 O) 2.46 0.17 0.20", "O 113 (In2Zn) 2.73 -0.44 -0.18", "O 96 (InGaZn2) 2.80 0.20 -0.11", "O 90 (In2GaZn) 2.83 0.16 0.19", "O 109 (In2Ga, was In3Ga) 3.05 -0.12 -0.22", "O 89 (InZn2, was InGaZn2) 3.12 -0.79 -0.52", "O 157 (GaZn3, was GaZn2) 3.22 0.41 0.49", "O 120 (InGa2Zn, was InGaZn) 3.38 -0.20 0.48", "O 100 (GaZn2) 3.47 -0.08 -0.15", "O 163 (In2Zn2) 3.52 0.26 0.15", "O 159 (Ga2Zn) 3.59 -0.38 -0.29", "Zn 62 (4 O) 3.68 0.10 0.17", "Zn 51 (4 O) 3.74 0.06 0.45", "In 6 (6 O) 3.86 -0.21 -0.26", "O 102 (In2Zn2) 3.98 -0.29 0.02"]}, "initial-state_shifts_in_r²SCAN_of_the_cell's_95_O": {"mean_change_from_the_perfect_film_of_the_12_within_4_Å_eV": 0.05, "greatest_eV": {"here": 0.88, "at_the_same_sites_in_the_perfect_film": 0.97}, "number_over_+0.8_eV": {"here": 4, "at_the_same_sites_in_the_perfect_film": 1}}, "mean_seconds_for_one_hole_on_16_vCPUs,_with_the_last_two_starting_from_r²SCAN's_orbitals": {"the start in PBEsol": 219, "r²SCAN": 340, "LAK": 412, "HSE06": 2224}, "run_times": ["r²SCAN ground state, with core levels and field gradients, in VASP, 2 runs (167 to 168 atoms): 912 to 1,088 s each on 16 vCPUs (AMD EPYC, Intel Xeon).", "single points with a core hole in r²SCAN, then LAK, then HSE06, in VASP, 3 runs (167 atoms): 3,020 to 3,326 s each on 16 vCPUs (Intel Xeon).", "LAK ground state, with core levels and field gradients, in VASP (167 atoms): 773 s on 16 vCPUs (AMD EPYC).", "HSE06 ground state, with core levels and field gradients, in VASP (167 atoms): 2,891 s on 16 vCPUs (Intel Xeon)."]}